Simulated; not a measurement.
{"formula": "CrN", "space_group": "Fm-3m", "property": "the electronic and static permittivities, Born charges and optical vibrations at Γ", "method": {"name": "the dielectric response, starting from the crystal as relaxed in r²SCAN", "program": "our DFT code", "run_in": "r²SCAN, with PBEsol+U's ε∞", "by_quantity": ["birefringence: PBEsol+U, on the structure from r²SCAN, of the electrons alone, at long wavelengths; in size", "electronic permittivity: PBEsol+U, on the structure from r²SCAN", "refractive index: PBEsol+U, on the structure from r²SCAN, of the electrons alone, at long wavelengths"], "in_general": "Perturbation theory gives the electronic permittivity and, except in most magnets, the Born charges. Where it can't take the ground state's functional, another stands in. Harmonic vibrations give the ions' part. Against measurements, r²SCAN's electronic permittivity was typically 5% off (HSE06's 2%), at worst 31% high or 66% low, and the top frequency 3%. Across 120 crystals, r²SCAN's static permittivity was typically 4% off below 20, and 21% above. Our DFT code gives the electrons' response and force constants. A repeat uses VASP. Our own scripts take slopes where runs give only forces or Berry phases, impose symmetry and sum rules, find the modes, and apply Gonze and Lee's formulas."}, "caution": "Some of these results are doubtful; see the notes after them.", "values": {"electronic_permittivity": "20.26 (in PBEsol+U, on the structure from r²SCAN)", "static_permittivity": 53.5, "refractive_index": "4.501 (in PBEsol+U, on the structure from r²SCAN)", "birefringence": "0 (in PBEsol+U, on the structure from r²SCAN)", "lowest_optical_vibration_at_Γ_in_cm⁻¹": "382 (in r²SCAN)", "highest_vibration_at_Γ_without_the_longitudinal_shift_in_cm⁻¹": "382 (in r²SCAN)", "highest_vibration_at_Γ_with_the_longitudinal_shift_in_cm⁻¹": 621}, "structure": {"cell": {"a": 4.142}, "sites": [["Cr", "4a", 0, 0, 0], ["N", "4b", 0.5, 0.5, 0.5]], "relaxed_in": "r²SCAN", "starting_structure": "a measured one from the Crystallography Open Database"}, "notes_on_the_results": {"notes": ["Our DFT code calculated the vibrations at Γ and the Born charges in r²SCAN, from the forces and the Berry phases with atoms moved, for the relaxed crystal, in its magnetic order and averaged over that order's domains. Perturbation theory here doesn't take that functional with spin, so the electronic permittivity is PBEsol+U's, on the same structure. HSE06 gave no electronic permittivity. The response to a field didn't converge with the k-points of our usual mesh, and no finer one was run. So PBEsol stood in, with a U of 2.8 eV on Cr. In our tests PBEsol+U's value was 8 to 34% above HSE06's in seven magnets, so it doesn't compare well with another crystal's in HSE06.", "Electronic permittivity ε∞, with the ions held: 20.26. Well below the gap and above the vibrations, the mean gives a refractive index of 4.501.", "Born charges in e, as means over directions: Cr +4.40, N −4.40.", "Static permittivity, with the ions free and the cell held: 53.5. The ions' part comes from the vibration at 382 cm⁻¹, whose kinetic energy is 79% N and 21% Cr.", "Optical vibrations at Γ, without the longitudinal shift, in cm⁻¹: 382* (×3). Those marked * are infrared-active. With the field that a long polar wave brings, the highest frequency in any direction is 621 cm⁻¹.", "For comparison, the crystal was relaxed again and calculated wholly in PBEsol, with a U of 2.8 eV on Cr. Its volume there is 0.1% larger. That gives a mean electronic permittivity of 20.28 and a static one of 51.8, with the lowest vibration at 396 cm⁻¹."], "on_the_method": {"caveats": ["Our DFT code calculated the vibrations at Γ and the Born charges in r²SCAN, from the forces and the Berry phases with atoms moved, for the relaxed crystal, in its magnetic order and averaged over that order's domains. Perturbation theory here doesn't take that functional with spin, so the electronic permittivity is PBEsol+U's, on the same structure. HSE06 gave no electronic permittivity. The response to a field didn't converge with the k-points of our usual mesh, and no finer one was run. So PBEsol stood in, with a U of 2.8 eV on Cr. In our tests PBEsol+U's value was 8 to 34% above HSE06's in seven magnets, so it doesn't compare well with another crystal's in HSE06."]}}, "run_times": {"this_calculation": ["Our DFT code, r²SCAN finite-difference Γ-point phonons with their ground state (8 atoms, 540 k-points, spin-polarised): 96 s on 16 vCPUs (Intel Xeon).", "Our DFT code, r²SCAN single point with Berry-phase polarisation, 5 runs (8 atoms, 819 k-points, spin-polarised): 45 to 64 s each on 4 vCPUs (AMD EPYC), summing to 5.0 min.", "Our DFT code, r²SCAN single point with Berry-phase polarisation, 2 runs (8 atoms, 819 k-points, spin-polarised): 79 to 97 s each on 16 vCPUs (Intel Xeon).", "Our DFT code, HSE06 single point (8 atoms, 108 k-points, spin-polarised): 38 s on 16 vCPUs (Intel Xeon).", "Our DFT code, HSE06 DFPT permittivity and Born charges with their ground state (8 atoms, 108 k-points, spin-polarised): 9.2 min on 16 vCPUs (Intel Xeon).", "Our DFT code, PBEsol+U single point, 21 runs (8 atoms, spin-polarised): from 2 s (80 k-points, light settings) to 20 s (540 k-points) on 4 vCPUs (Intel Xeon), summing to 2.5 min.", "Our DFT code, PBEsol+U search for the lowest filling of the orbitals, 3 runs (8 atoms, 32 k-points, spin-polarised, light settings): 2 to 3 s each on 4 vCPUs (Intel Xeon), summing to 7 s.", "Our DFT code, PBEsol+U single point with band energies, 2 runs (8 atoms, 540 k-points, bands at 301 k-points, spin-polarised): 7 to 12 s each on 16 vCPUs (Intel Xeon).", "Our DFT code, PBEsol+U single point with band energies, 6 runs (8 atoms, 540 k-points, spin-polarised): from 10 s to 28 s (both of those: bands at 10 k-points) on 4 vCPUs, summing to 99 s.", "Our DFT code, PBEsol+U DFPT permittivity and Born charges with their ground state (8 atoms, 540 k-points, 6,048-point non-uniform k-mesh for the field's response in a reduced basis, spin-polarised): 8.1 min on 32 vCPUs (AMD EPYC).", "Our DFT code, PBEsol+U relaxation (8 atoms, 240 k-points, spin-polarised, 7 steps): 54 s on 4 vCPUs (Intel Xeon).", "Our DFT code, PBEsol+U DFPT Γ-point phonons, permittivity and Born charges with their ground state (8 atoms, 540 k-points, 6,048-point k-mesh for the field's response in a reduced basis, spin-polarised): 8.2 min on 32 vCPUs (AMD EPYC).", "Together these used 13 vCPU-hours."]}}